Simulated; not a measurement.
{"formula": "Zn2VO(PO4)2", "space_group": "I4cm", "property": "orbital make-up of the electronic states", "method": {"name": "r²SCAN+U (U = 1 eV on V), with Löwdin's projections of the states", "program": "our DFT code", "known_error": "In our tests on eleven compounds of Cr to Ni, VASP's U, which acts on other orbitals than our DFT code's, gave the d states 1 to 9 points more of the valence edge, in one made the lowest empty state another band's, and moved the d states' centre up by up to 0.4 eV and the anion's p down by up to 0.6 in the five where those were compared, while another choice of orbitals often changes a share by 10 to 60% of itself."}, "notes": ["Our DFT code projects the states on free atoms' orbitals, made orthogonal by Löwdin's method, and our own script averages over energy, so counts and shares are approximate.", "A shell's centre is the mean energy of the middle 80% of its filled states, over all its element's atoms, and its marks are the means around their 10% and 90% points. Its count includes its share of the bonds, so a formally empty shell has one too.", "What a shell has below the lowest energy that is counted, as in the 2s bands of N, O and F, is left out, so its count can be short.", "In our tests against measurement (in arXiv:1505.05245 and arXiv:2007.11150), r²SCAN put the d states of Zn and Cd 1.6 to 3.2 eV too high.", "Energies are from the valence-band top, and states are counted down to −12 eV, or −17 for Zn 3d. A shell may have gaps between its marks, so its centre is a mean and needn't be a level. Weight in a distant band can pull a mark far out, and the centre too.", "The U lowers the filled states of the shell that it acts on and raises the empty ones, so these figures depend on its size.", "The shares of the highest filled and the lowest empty state are means over any states that are degenerate with them. Those within 0.3 eV can differ, since a flatter band nearby can outweigh that state.", "The rest of the states lies in shells that aren't named, such as most elements' outer s, or in no orbital, as between the atoms. Most metals' empty p shells aren't projected on, so their neighbours' counts and shares take in part of that weight.", "The remaining notes are on the crystal's structure and ground state.", "r²SCAN+U can choose the wrong magnetic order, or give one to a crystal that really has none.", "A U can give moments to a compound with one d electron that really has none, as it does the metal SrVO₃, and VO₂, whose ions really pair."], "caution": "The crystal's structure or ground state is in some doubt; see the notes after the results.", "structure": {"cell": {"a": 8.912, "c": 9.067}, "sites": [["Zn", "8c", 0.1182, 0.6182, 0], ["V", "4a", 0, 0, 0.1638], ["P", "8c", 0.1937, 0.6937, 0.6446], ["O", "4a", 0, 0, 0.338], ["O", "8c", 0.105, 0.605, 0.5274], ["O", "8c", 0.1493, 0.6493, 0.7969], ["O", "16d", 0.1355, 0.1729, 0.6119]], "relaxed_in": "r²SCAN+U (U = 1 eV on V)", "starting_structure": "a measured one from the Crystallography Open Database"}, "values": {"filled_shells": {"Zn 3d": {"electrons_per_atom": 9.9, "centre_eV": -4.95, "lower_mark_eV": -6.5, "upper_mark_eV": -2.9}, "V 3d": {"electrons_per_atom": 3.0, "centre_eV": -2.79, "lower_mark_eV": -6.0, "upper_mark_eV": 0.0}, "P 3p": {"electrons_per_atom": 1.0, "centre_eV": -6.3, "lower_mark_eV": -7.6, "upper_mark_eV": -3.3}, "O 2p": {"electrons_per_atom": 5.1, "centre_eV": -4.02, "lower_mark_eV": -7.7, "upper_mark_eV": -1.6}}, "shares_within_0.3_eV_of_the_valence_band_top_percent": {"V 3d": 77, "O 2p": 19, "Zn 3d": 1, "P 3p": 1, "the rest": 2}, "shares_within_0.3_eV_of_the_conduction_band_bottom_percent": {"V 3d": 68, "O 2p": 28, "P 3p": 1, "the rest": 4}, "shares_of_the_highest_filled_state_percent": {"V 3d": 77, "O 2p": 19, "Zn 3d": 1, "P 3p": 1, "the rest": 2}, "shares_of_the_lowest_empty_state_percent": {"V 3d": 68, "O 2p": 26, "P 3p": 1, "the rest": 5}}, "ground_state": {"method": "r²SCAN+U", "program": "our DFT code", "energy_above_hull_meV_per_atom": 5, "magnetic_order": "antiferromagnetic"}, "notes_on_the_results": {"notes": ["The remaining notes are on the crystal's structure and ground state.", "The electrons with a U may settle in several states, and this is the lowest that a search found in this cell."]}, "run_times": {"this_property": ["Our DFT code, r²SCAN+U single point with density of states (28 atoms, 4×4×4 k-mesh, 9×9×9 k-mesh for the density of states, spin-polarised): 89 s on 16 vCPUs (AMD EPYC)."]}}